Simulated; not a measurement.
{"formula": "SiC", "space_group": "P3m1", "property": "point defect", "of": {"defect": "Al on C's site", "site": ["C", "1b", "1/3", "2/3", 0.1753]}, "method": {"name": "HSE06 supercell at one k-point, with the atoms held where r²SCAN left them after a search in PBEsol, and corrected for its size", "program": "VASP 6.6.1, with our DFT code for the band gap and the permittivities, and pydefect 0.10.1 for the correction", "known_error": "Only two deep acceptors' levels were checked, which were 0.06 and 0.13 eV deeper than measured."}, "notes": ["The remaining notes are on the crystal's structure and ground state.", "The gap in r²SCAN is typically 20 to 30% too narrow, by our tests."], "caution": "Some of these results are doubtful; see the notes after them.", "structure": {"cell": {"a": 3.078, "c": 25.182}, "sites": [["Si", "1a", 0, 0, 0], ["Si", "1a", 0, 0, 0.2001], ["Si", "1a", 0, 0, 0.4001], ["Si", "1a", 0, 0, 0.6002], ["Si", "1b", "1/3", "2/3", 0.1001], ["Si", "1b", "1/3", "2/3", 0.5002], ["Si", "1b", "1/3", "2/3", 0.8001], ["Si", "1c", "2/3", "1/3", 0.3001], ["Si", "1c", "2/3", "1/3", 0.7], ["Si", "1c", "2/3", "1/3", 0.9001], ["C", "1a", 0, 0, 0.075], ["C", "1a", 0, 0, 0.275], ["C", "1a", 0, 0, 0.4751], ["C", "1a", 0, 0, 0.6752], ["C", "1b", "1/3", "2/3", 0.1753], ["C", "1b", "1/3", "2/3", 0.5754], ["C", "1b", "1/3", "2/3", 0.8753], ["C", "1c", "2/3", "1/3", 0.3753], ["C", "1c", "2/3", "1/3", 0.775], ["C", "1c", "2/3", "1/3", 0.9751]], "relaxed_in": "r²SCAN", "starting_structure": "a measured one from the Crystallography Open Database"}, "values": {"host_band_gap_eV": 2.9, "stable_charges": null, "transition_levels": [{"charges": "+3/+2", "above_valence_band_eV": 0.11, "below_conduction_band_eV": 2.79}, {"charges": "+2/+1", "above_valence_band_eV": 0.71, "below_conduction_band_eV": 2.19}, {"charges": "+1/-1", "above_valence_band_eV": null, "below_conduction_band_eV": null}]}, "ground_state": {"method": "r²SCAN", "program": "our DFT code", "energy_above_hull_meV_per_atom": 0, "magnetic_order": "none"}, "notes_on_the_results": {"notes": ["Charges from +3 to −1 were calculated, in a supercell of 180 atoms whose images lie 9.2 Å apart. There, at one mean-value k-point, away from Γ, VASP relaxed 17 defect structures with PBEsol, and then, with r²SCAN, the best at each charge that the defect held. A relaxation stops, often at its first step in the second functional, once it is predicted to gain under 4 meV more in the first or 8 meV in the second, and that gain is counted. One that runs out of steps may have up to 50 meV left. The size correction (after Kumagai and Oba) uses a static permittivity of 9.8 to 10.3 by axis. Of three sites it is on the one that is lowest at a charge of −1, by 0.03 and 0.06 eV in PBEsol. Its other charges were started only there, and on another site its levels may differ. Of the ten sites that C has, only three were calculated.", "VASP then ran HSE06 on four of the defect's structures and on the perfect cell, with the atoms held. Those are the states that were stable in r²SCAN or might become so, and the hybrid hasn't tested any other charge. The valence-band top is the perfect cell's highest level, moved by r²SCAN's step from its k-point to the true top, and the gap of 2.9 eV is HSE06's by our DFT code.", "As the Fermi level rises through the gap, the defect's charge seems to go from +3 to +2, then +1, then −1. (+3/+2) lies 0.11 eV above the valence-band top and 2.79 eV below the conduction-band bottom. (+2/+1) lies 0.71 eV above the valence-band top and 2.19 eV below the conduction-band bottom. (+1/−1) isn't settled: at a charge of 0, a further electron may well be held like the one before it, but this method can't show by how much. Whatever that state's energy, the charges +1 and −1 cross 1.82 eV above the valence-band top and 1.08 eV below the conduction-band bottom, so the donor level is at least that deep. The charge of −1 may not be stable at all, since the state at a charge of 0 may lie lower.", "Counting from the valence-band top, the study from r²SCAN's energies, in the same gap, has (+3/+2) at 0.52 eV; (+2/+1) at 0.86 eV; (+1/−1) unsettled at 1.92 eV. Not all of that study's levels are settled.", "At a charge of −1, it has 4 Si at 2.14 to 2.19 Å, where C had 4 Si at 1.89 Å. At a charge of +1, with two unpaired electrons and 53% of the atoms' spin on one Al and three Si, it has 4 Si at 2.18 to 2.24 Å, where C had 4 Si at 1.89 Å. At a charge of +2, with one unpaired electron and 48% of the atoms' spin on two Si and one Al, it has 4 Si at 2.18 to 2.35 Å, where C had 4 Si at 1.89 Å. At a charge of +3, it has 4 Si at 2.24 to 2.37 Å, where C had 4 Si at 1.89 Å.", "That near the valence-band top, and at so high a charge, (+3/+2) may not lie in the gap at all, given the error of the correction for the cell's size.", "No charge more positive than +3 was calculated, though it may reach one, so a level may be missing. Each charge's spin was chosen at a k-point that splits degenerate levels, and in PBEsol unless another came close there, so a higher one may be the true one. Only the nearest neighbours are listed, so longer bonds may be left out.", "In r²SCAN another spin lay about as low at a charge of +2 and +1. The hybrid wasn't run with that spin, so such a charge may be more stable than it seems here.", "HSE06 often makes so wide a gap too narrow, by a few tenths of an eV or, in the widest, by over 2 eV, so levels may lie further from one edge or both than is given, and one just inside the true gap may be missed.", "The remaining notes are on the crystal's structure and ground state.", "Another structure of this formula is level with the crystal within the error of its estimate. The estimate rests on a stored DFT result in VASP's r²SCAN, shifted by a fit to the scale of our DFT code's r²SCAN. Only the shift depends on a structure that a learned potential relaxed."]}, "run_times": {"this_property": ["Our DFT code, r²SCAN single point (20 atoms, 64 k-points): 9 s on 4 vCPUs (AMD EPYC 7R13).", "Our DFT code, HSE06 single point (20 atoms, 64 k-points): 28 s on 16 vCPUs (AMD EPYC).", "Our DFT code, r²SCAN single point with band energies (20 atoms, 144 k-points, bands at 4 k-points): 10 s on 4 vCPUs (Intel Xeon 6975P-C).", "Our DFT code, r²SCAN DFPT Γ-point phonons, permittivity and Born charges with their ground state (20 atoms, 64 k-points, further k-points of its own for the field's response): 5 s on one H100 GPU.", "pydefect, finite-size charge corrections, 32 runs: 3 to 7 s each on 4 vCPUs, summing to 2.2 min.", "Its runs, timed or not, include those on the perfect crystal, and the semilocal search for the defect's structures."]}}